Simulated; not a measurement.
{"material": "amorphous SiO₂/largely crystalline HfO₂ with an oxide layer of 75% Tl and 25% Lu", "family": "dipole layers between amorphous silica and largely crystalline hafnia", "design": {"dopant": "Tl", "codopant": "Lu", "share": 25}, "added_cations_1e14_per_cm2": {"Lu": 1.81, "Tl": 5.44}, "method": "Learned potentials made this structure. NEP89 quenched the two films, and PET-MAD relaxed them, and then, with every mass set to 25 u, melted the middle of the stack at 5000 K, held it at 3200 K for 4.5 ps, cooled it to 1400 K in 9 ps and then to 100 K, and relaxed it. r²SCAN at 500 eV (PAW, Γ point, dipole correction) then relaxed it for up to 12 steps, towards 0.12 eV/Å. Atoms tagged 0 stayed where the potentials put them, and those tagged 2 moved as one body. The undoped stacks' and crystalline oxides' values were calculated beforehand in the DFT code, with the same PAW files. A threshold shift is the vacuum step of a blank, which is the same stack with a layer of HfO₂, less this stack's.", "check_against_measurements": "This method missed its check: for six elements, differences between mean shifts were 0.32 V off, where 0.25 was allowed and predicting no change gives 0.44. That supports a large change's direction, and not its size. The other quantities are unchecked. No measured shift was compared for Lu. No measured shift was compared for Tl.", "limits": "There is no silicon channel, gate metal or fixed charge, and the layer was put at the interface by hand. The potentials have no explicit long-range electrostatics. PET-MAD's energies favour large dipoles more than r²SCAN's do, so it probably exaggerates differences between layers. The slab's free faces can set its gap. The melt's height is fixed by an assumed volume for each oxide, which the added thickness mostly repeats.", "note": "This is one small glass. Its step scatters from glass to glass by 0.6 to 1.2 V, depending on the layer, so only the mean of many is a prediction. A state's shares are as the DFT code divides it among the atoms, and another division would give other shares.", "zero_of_the_shifts": "The blank only adds HfO₂ to HfO₂, which should shift nothing, yet its vacuum step lies 0.26 ± 0.05 V from that of the stack with no layer, for an unknown cause. So the zero of these shifts is unsure by about that much, and those from the blank were mostly more negative than the measured ones.", "threshold_shift_of_all_cells_V": {"mean": -0.872, "standard_error": 0.071, "cells": 125, "mean_from_the_stack_with_no_layer": -0.607}, "r2SCAN": {"vacuum_step_hafnia_less_silica_eV": -0.872, "slab_gap_eV": 3.524, "highest_filled_state_shares": {"O": 0.72, "Si": 0.02, "Hf": 0.01, "Lu": 0.0, "Tl": 0.25}, "lowest_empty_state_shares": {"O": 0.33, "Si": 0.01, "Hf": 0.09, "Lu": 0.01, "Tl": 0.55}, "threshold_shift_V": -1.052, "largest_force_left_eV_per_angstrom": 0.07, "dopants": {"Lu": {"effective_coordination_number": 4.76, "oxygen_bond_angstrom": 2.157, "share_of_its_oxygens_on_Si": 0.55, "share_of_its_oxygens_on_Hf": 0.55}, "Tl": {"effective_coordination_number": 4.86, "oxygen_bond_angstrom": 2.725, "share_of_its_oxygens_on_Si": 0.5, "share_of_its_oxygens_on_Hf": 0.54}}, "Si_O_Si_bridges": 45, "oxygens_on_one_Si": 7, "O_O_bonds": 0}, "structure_from_the_learned_potentials": {"cell_angstrom": [10.5, 10.5, 29.0], "elements": "O O O O O Si O Si O O O O Si O Si O Si O Si O O O O Si O Si Si Si O Si O O O Si O Si Si O Si Si O O Si O O Si O Si O O O O O O O Si Si O O O O Si O O O O O O Si O O Si O O O O Hf O Hf Hf Hf Hf O O O O O O O Hf O O O O O O Hf O Hf Hf O O O O O O Hf O O O O Hf O Hf O O O Hf O Hf O O O O Hf O O O O O Hf Hf Hf O O Hf Hf O O Hf O Hf Hf Hf Lu Tl Tl O O O O Lu O Tl Tl O Tl Tl", "tags": "11101000101010011001111111101001000111111101001000110011101000000100001011211122222121222121112122121111212211212121222222112212221211111211211211111111111111", "positions_angstrom": [[4.884, 1.203, 10.358], [2.525, 7.896, 10.064], [5.811, 9.119, 9.624], [7.817, 4.798, 7.961], [0.76, 4.241, 12.038], [1.522, 1.25, 6.21], [5.402, 3.393, 7.704], [4.64, 0.647, 6.342], [6.166, 3.752, 10.528], [2.52, 8.545, 5.39], [3.872, 4.458, 9.753], [1.077, 5.396, 6.691], [4.857, 10.44, 9.335], [9.558, 6.74, 7.922], [8.636, 4.002, 6.805], [9.39, 1.149, 9.359], [2.65, 8.393, 11.667], [3.071, 0.876, 6.096], [10.462, 2.067, 8.564], [7.198, 1.36, 11.014], [2.456, 7.195, 12.81], [7.706, 7.02, 9.613], [5.191, 2.494, 12.578], [3.245, 6.779, 14.232], [9.192, 2.832, 11.375], [1.244, 3.43, 13.428], [5.876, 2.249, 11.145], [1.106, 8.886, 6.108], [5.348, 6.45, 10.193], [4.436, 5.568, 5.709], [0.708, 10.421, 5.648], [0.642, 3.066, 9.674], [4.964, 9.688, 5.708], [10.241, 6.297, 6.503], [1.336, 2.779, 5.605], [5.401, 8.548, 12.978], [5.068, 4.959, 10.742], [9.268, 0.121, 11.827], [4.381, 3.903, 13.499], [8.802, 1.305, 10.91], [4.658, 5.002, 12.274], [9.515, 5.122, 10.069], [2.011, 4.146, 6.237], [4.737, 7.45, 14.014], [1.316, 8.785, 7.734], [4.153, 4.334, 8.189], [2.885, 3.128, 13.346], [5.995, 3.208, 6.18], [0.04, 7.7, 5.725], [4.352, 5.691, 7.33], [0.828, 4.382, 14.66], [0.652, 1.946, 13.503], [7.597, 3.036, 6.074], [9.241, 5.176, 5.836], [3.24, 10.14, 9.305], [10.276, 3.879, 10.803], [6.388, 7.698, 10.304], [9.753, 3.099, 7.546], [6.534, 7.981, 11.912], [5.626, 4.54, 5.315], [3.855, 8.33, 7.629], [4.02, 8.399, 6.0], [4.667, 7.1, 5.263], [5.421, 1.825, 5.576], [1.115, 1.322, 7.756], [4.157, 9.004, 12.0], [2.792, 3.655, 7.59], [5.012, 0.698, 7.926], [2.661, 8.774, 8.652], [3.067, 4.83, 5.195], [3.513, 5.18, 14.395], [8.626, 5.834, 8.891], [5.867, 8.44, 19.666], [2.487, 2.646, 16.786], [2.228, 2.058, 23.803], [6.091, 9.604, 13.966], [5.477, 1.31, 18.089], [7.139, 0.091, 17.935], [7.477, 8.455, 23.376], [2.226, 5.869, 22.281], [0.477, 8.456, 23.379], [0.477, 3.205, 23.378], [7.477, 6.982, 21.988], [0.561, 0.046, 17.865], [0.476, 9.707, 21.794], [0.862, 5.446, 17.891], [0.478, 1.734, 21.989], [5.728, 7.31, 23.802], [0.478, 4.457, 21.796], [10.266, 9.16, 16.427], [9.225, 9.749, 23.75], [5.284, 3.148, 18.715], [5.602, 0.948, 16.116], [7.442, 5.988, 17.988], [9.226, 2.058, 23.802], [9.554, 5.57, 19.983], [3.978, 8.455, 23.38], [7.476, 1.732, 21.988], [9.309, 6.638, 18.194], [5.726, 5.869, 22.28], [8.899, 8.354, 19.188], [2.297, 5.707, 20.12], [5.524, 5.747, 20.102], [0.814, 9.319, 14.878], [2.226, 7.308, 23.805], [9.248, 0.243, 20.189], [5.726, 0.62, 22.278], [9.227, 7.308, 23.804], [5.674, 0.468, 20.085], [2.454, 3.153, 19.662], [3.975, 4.455, 21.797], [0.42, 9.537, 19.664], [7.476, 9.706, 21.793], [6.757, 9.78, 15.895], [3.975, 9.705, 21.795], [6.25, 8.073, 16.713], [2.224, 9.75, 23.753], [2.226, 0.62, 22.279], [0.477, 6.983, 21.99], [9.227, 0.62, 22.277], [5.727, 2.059, 23.803], [5.726, 4.501, 23.755], [0.584, 8.039, 18.136], [9.447, 7.309, 16.297], [7.477, 3.204, 23.379], [3.977, 1.733, 21.99], [8.685, 10.039, 15.629], [3.976, 6.981, 21.992], [7.474, 4.456, 21.796], [2.224, 4.5, 23.756], [5.658, 6.947, 18.336], [9.227, 5.869, 22.28], [7.499, 9.721, 19.692], [2.048, 0.385, 20.114], [0.103, 2.742, 18.718], [4.077, 4.401, 19.64], [3.894, 9.532, 19.683], [9.226, 4.498, 23.752], [2.19, 8.383, 20.018], [1.782, 1.687, 18.355], [5.727, 9.75, 23.752], [0.681, 4.331, 19.664], [2.286, 7.004, 18.504], [3.977, 3.204, 23.38], [0.255, 10.457, 13.22], [6.903, 5.883, 15.141], [7.805, 3.475, 19.501], [3.862, 5.586, 17.946], [5.425, 3.74, 14.727], [1.594, 9.555, 11.92], [3.886, 8.154, 18.164], [2.274, 4.692, 16.177], [3.71, 0.453, 18.212], [7.192, 2.26, 14.327], [2.432, 1.52, 11.096], [2.408, 6.966, 15.607], [3.275, 0.836, 15.021], [10.319, 6.632, 13.897]]}, "structure_after_r2SCAN": {"cell_angstrom": [10.5, 10.5, 29.0], "elements": "O O O O O Si O Si O O O O Si O Si O Si O Si O O O O Si O Si Si Si O Si O O O Si O Si Si O Si Si O O Si O O Si O Si O O O O O O O Si Si O O O O Si O O O O O O Si O O Si O O O O Hf O Hf Hf Hf Hf O O O O O O O Hf O O O O O O Hf O Hf Hf O O O O O O Hf O O O O Hf O Hf O O O Hf O Hf O O O O Hf O O O O O Hf Hf Hf O O Hf Hf O O Hf O Hf Hf Hf Lu Tl Tl O O O O Lu O Tl Tl O Tl Tl", "tags": "11101000101010011001111111101001000111111101001000110011101000000100001011211122222121222121112122121111212211212121222222112212221211111211211211111111111111", "positions_angstrom": [[4.91, 1.227, 10.358], [2.518, 7.938, 10.083], [5.839, 9.15, 9.564], [7.817, 4.798, 7.961], [0.82, 4.327, 11.943], [1.522, 1.25, 6.21], [5.402, 3.393, 7.704], [4.64, 0.647, 6.342], [6.212, 3.799, 10.426], [2.52, 8.545, 5.39], [3.88, 4.464, 9.755], [1.077, 5.396, 6.691], [4.861, 10.462, 9.338], [9.558, 6.74, 7.922], [8.636, 4.002, 6.805], [9.393, 1.148, 9.336], [2.656, 8.531, 11.656], [3.071, 0.876, 6.096], [10.462, 2.067, 8.564], [7.226, 1.417, 10.947], [2.514, 7.362, 12.835], [7.733, 7.035, 9.592], [5.275, 2.632, 12.524], [3.361, 6.977, 14.221], [9.256, 2.83, 11.363], [1.348, 3.535, 13.321], [5.913, 2.31, 11.086], [1.106, 8.886, 6.108], [5.356, 6.48, 10.013], [4.436, 5.568, 5.709], [0.708, 10.421, 5.648], [0.658, 3.083, 9.636], [4.964, 9.688, 5.708], [10.241, 6.297, 6.503], [1.336, 2.779, 5.605], [5.464, 8.678, 12.855], [5.127, 5.017, 10.649], [9.275, 0.121, 11.778], [4.494, 4.069, 13.403], [8.821, 1.319, 10.881], [4.827, 5.158, 12.195], [9.507, 5.125, 10.065], [2.011, 4.146, 6.237], [4.821, 7.682, 13.99], [1.316, 8.785, 7.734], [4.153, 4.334, 8.189], [2.991, 3.311, 13.234], [5.995, 3.208, 6.18], [0.04, 7.7, 5.725], [4.352, 5.691, 7.33], [0.939, 4.511, 14.533], [0.769, 2.047, 13.396], [7.597, 3.036, 6.074], [9.241, 5.176, 5.836], [3.248, 10.15, 9.29], [10.306, 3.896, 10.764], [6.392, 7.717, 10.212], [9.753, 3.099, 7.546], [6.515, 7.954, 11.819], [5.626, 4.54, 5.315], [3.855, 8.33, 7.629], [4.02, 8.399, 6.0], [4.667, 7.1, 5.263], [5.421, 1.825, 5.576], [1.115, 1.322, 7.756], [4.188, 9.134, 11.918], [2.792, 3.655, 7.59], [5.012, 0.698, 7.926], [2.661, 8.774, 8.652], [3.067, 4.83, 5.195], [3.616, 5.38, 14.257], [8.626, 5.834, 8.891], [6.238, 8.573, 19.277], [2.746, 2.636, 16.38], [2.606, 2.186, 23.402], [6.294, 9.751, 13.699], [5.856, 1.446, 17.719], [7.571, 0.24, 17.516], [7.855, 8.584, 22.975], [2.604, 5.997, 21.88], [0.855, 8.585, 22.978], [0.855, 3.333, 22.977], [7.855, 7.11, 21.587], [0.884, 0.148, 17.53], [0.854, 9.835, 21.393], [1.146, 5.546, 17.536], [0.856, 1.862, 21.588], [6.106, 7.438, 23.401], [0.856, 4.585, 21.395], [10.627, 9.251, 16.137], [9.603, 9.878, 23.349], [5.625, 3.272, 18.332], [6.023, 1.115, 15.744], [7.781, 6.066, 17.54], [9.604, 2.186, 23.401], [9.884, 5.688, 19.613], [4.356, 8.583, 22.978], [7.854, 1.861, 21.587], [9.643, 6.725, 17.813], [6.104, 5.997, 21.879], [9.192, 8.446, 18.774], [2.661, 5.85, 19.694], [5.912, 5.881, 19.696], [1.311, 9.457, 14.723], [2.604, 7.437, 23.404], [9.628, 0.347, 19.797], [6.104, 0.748, 21.877], [9.605, 7.436, 23.403], [6.074, 0.6, 19.675], [2.821, 3.292, 19.224], [4.353, 4.583, 21.396], [0.793, 9.629, 19.303], [7.854, 9.834, 21.392], [7.19, 9.956, 15.518], [4.353, 9.833, 21.394], [6.7, 8.261, 16.354], [2.602, 9.878, 23.352], [2.604, 0.748, 21.878], [0.855, 7.111, 21.588], [9.605, 0.749, 21.876], [6.105, 2.188, 23.402], [6.104, 4.629, 23.354], [0.884, 8.125, 17.808], [9.772, 7.424, 15.919], [7.855, 3.333, 22.978], [4.355, 1.861, 21.588], [9.149, 10.14, 15.045], [4.354, 7.11, 21.591], [7.852, 4.584, 21.394], [2.602, 4.628, 23.354], [6.03, 7.078, 17.959], [9.605, 5.998, 21.879], [7.88, 9.86, 19.294], [2.412, 0.504, 19.731], [0.445, 2.859, 18.384], [4.433, 4.553, 19.249], [4.289, 9.638, 19.273], [9.604, 4.627, 23.351], [2.591, 8.514, 19.543], [2.097, 1.783, 18.019], [6.105, 9.879, 23.351], [1.044, 4.465, 19.3], [2.663, 7.15, 17.981], [4.355, 3.333, 22.979], [0.192, 10.57, 13.268], [7.173, 6.11, 14.826], [8.168, 3.64, 19.054], [4.234, 5.689, 17.554], [5.521, 3.943, 14.644], [1.577, 9.675, 11.884], [4.302, 8.278, 17.742], [2.492, 4.678, 15.977], [4.098, 0.575, 17.827], [7.394, 2.639, 14.207], [2.443, 1.55, 11.048], [2.639, 7.111, 15.674], [3.624, 0.857, 14.672], [10.403, 6.698, 13.539]]}, "run_times": ["melt and quench of 2 cells with the learned potential PET-MAD, 64 runs (158 atoms): 1,978 to 5,809 s each on 4 vCPUs (AMD EPYC, Intel Xeon).", "r²SCAN relaxation, 126 runs (158 atoms): 113 to 1,008 s each on 16 vCPUs (AMD EPYC, Intel Xeon).", "HSE06 single point, 3 runs (158 atoms): 393 to 486 s each on 16 vCPUs (AMD EPYC)."]}